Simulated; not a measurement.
{"material": "amorphous SiO₂/largely crystalline HfO₂ with an oxide layer of Sn, at 10.9×10¹⁴ cations/cm²", "family": "thinner and thicker dipole layers between amorphous silica and largely crystalline hafnia", "design": {"dopant": "Sn", "codopant": null, "share": 50, "cations": 12}, "added_cations_1e14_per_cm2": {"Sn": 10.88}, "method": "Learned potentials made this structure. NEP89 quenched the two films, and PET-MAD relaxed them, and then, with every mass set to 25 u, melted the middle of the stack at 5000 K, held it at 3200 K for 4.5 ps, cooled it to 1400 K in 9 ps and then to 100 K, and relaxed it. r²SCAN at 500 eV (PAW, Γ point, dipole correction) then relaxed it for up to 12 steps, towards 0.12 eV/Å. Atoms tagged 0 stayed where the potentials put them, and those tagged 2 moved as one body. The undoped stacks' and crystalline oxides' values were calculated beforehand in the DFT code, with the same PAW files. A threshold shift is the vacuum step of a blank, which is the same stack with a layer of HfO₂, less this stack's. The blank's layer has as many cations as this one. What HSE06 adds to the blank is taken from a blank with eight. No cell was tested for whether bonds still join the silica to the hafnia.", "check_against_measurements": "At this dose the method failed its check. With La, Al and Y, mean shifts from the blank were 0.37 V off, where predicting no shift gives 0.29, though the three came out in the measured order. From the stack with no layer, which wasn't the check's zero, they were 0.20 V off. The measured values were interpolated or scaled from other doses, and the other elements and quantities are unchecked at this one. No measured shift was compared for Sn.", "limits": "There is no silicon channel, gate metal or fixed charge, and the layer was put at the interface by hand. The potentials have no explicit long-range electrostatics. PET-MAD's energies favour large dipoles more than r²SCAN's do, so it probably exaggerates differences between layers. The slab's free faces can set its gap. The melt's height is fixed by an assumed volume for each oxide, which the added thickness mostly repeats.", "note": "This is one small glass. Its step scatters from glass to glass by 0.6 to 1.2 V, depending on the layer, so only the mean of many is a prediction. A state's shares are as the DFT code divides it among the atoms, and another division would give other shares.", "zero_of_the_shifts": "The blank only adds HfO₂ to HfO₂, which should shift nothing, yet its vacuum step lies 0.41 ± 0.05 V from that of the stack with no layer, for an unknown cause. So the zero of these shifts is unsure by about that much, and those from the blank were mostly more negative than the measured ones.", "threshold_shift_of_all_cells_V": {"mean": 0.073, "standard_error": 0.07, "cells": 122, "mean_from_the_stack_with_no_layer": 0.473}, "r2SCAN": {"vacuum_step_hafnia_less_silica_eV": -1.811, "slab_gap_eV": 2.699, "highest_filled_state_shares": {"O": 0.96, "Si": 0.0, "Hf": 0.01, "Sn": 0.02}, "lowest_empty_state_shares": {"O": 0.6, "Si": 0.04, "Hf": 0.03, "Sn": 0.34}, "threshold_shift_V": -0.166, "largest_force_left_eV_per_angstrom": 0.114, "dopants": {"Sn": {"effective_coordination_number": 5.02, "oxygen_bond_angstrom": 2.036, "share_of_its_oxygens_on_Si": 0.37, "share_of_its_oxygens_on_Hf": 0.47}}, "Si_O_Si_bridges": 40, "oxygens_on_one_Si": 16, "O_O_bonds": 0}, "structure_from_the_learned_potentials": {"cell_angstrom": [10.5, 10.5, 31.0], "elements": "O O Si O Si O O O O O Si Si O O O O O O O Si O O Si O O O O O Si O O O O Si O Si O Si O O Si O O O Si O O O Si O Si Si Si Si Si O O O O O O O O O Si Si Si Si O Si O Si Hf O O O Hf Hf O O O O O O Hf Hf O O O O O O O O O O O O O O O Hf Hf O O Hf Hf O O Hf Hf O O O Hf O O Hf Hf Hf O Hf O O O O O Hf O O Hf Hf O Hf O O O O Hf Hf O O Hf Hf O O O Sn O O O Sn O Sn O Sn O Sn O O Sn O Sn O O Sn O O Sn O O O Sn O O Sn O Sn O O", "tags": "000100110111100000111011001101010000010101100100101111111100111110000000112212212121222121111221222222112111122221221122112121122211211112121112111111111111111111111111111111111111", "positions_angstrom": [[3.497, 2.172, 6.446], [4.709, 10.22, 8.774], [0.591, 2.062, 8.808], [7.644, 2.706, 9.535], [2.102, 1.363, 6.457], [1.678, 7.81, 5.349], [0.616, 1.821, 10.433], [0.206, 4.813, 17.452], [9.574, 1.588, 8.465], [8.477, 0.513, 10.715], [6.95, 4.095, 9.992], [9.07, 5.875, 11.748], [5.733, 3.577, 10.956], [1.025, 2.388, 5.791], [9.637, 4.157, 6.54], [4.038, 8.484, 6.001], [7.383, 0.137, 8.416], [5.687, 0.768, 6.606], [4.118, 6.084, 10.887], [5.622, 3.198, 12.537], [10.071, 6.153, 10.517], [10.448, 8.305, 9.082], [4.626, 1.012, 9.737], [7.792, 5.124, 11.008], [1.365, 6.654, 7.729], [8.922, 6.267, 8.16], [8.186, 7.962, 10.223], [2.324, 7.824, 9.997], [2.509, 8.99, 6.107], [4.65, 7.062, 14.301], [2.26, 10.498, 5.581], [3.273, 1.138, 10.597], [4.19, 7.248, 8.377], [8.236, 1.189, 9.284], [9.948, 6.637, 5.814], [6.011, 10.142, 7.748], [7.526, 5.428, 6.12], [3.893, 7.4, 9.985], [5.747, 3.474, 6.521], [2.383, 4.531, 12.908], [4.978, 2.168, 7.061], [9.225, 7.427, 12.648], [9.553, 4.899, 12.928], [4.911, 2.234, 8.704], [9.001, 5.64, 6.668], [6.994, 2.392, 13.024], [5.216, 6.1, 6.481], [1.629, 1.094, 8.005], [0.305, 1.067, 11.87], [0.963, 3.523, 8.168], [8.316, 1.566, 13.542], [9.353, 7.174, 9.431], [10.461, 3.36, 18.043], [3.308, 1.085, 12.237], [9.844, 4.742, 14.519], [4.311, 2.228, 12.782], [4.606, 5.185, 21.947], [1.764, 1.244, 12.655], [6.573, 4.87, 8.574], [2.074, 9.091, 7.659], [6.641, 9.074, 12.402], [5.687, 0.565, 10.917], [9.684, 1.937, 12.73], [4.735, 8.554, 10.719], [5.353, 9.65, 11.699], [6.244, 4.941, 6.967], [4.938, 7.596, 7.009], [1.471, 7.997, 8.655], [6.199, 8.6, 7.281], [1.042, 6.544, 6.13], [1.518, 5.007, 5.846], [0.704, 3.779, 6.566], [9.737, 9.489, 21.551], [8.349, 6.873, 17.848], [6.311, 6.586, 23.836], [9.811, 4.063, 23.646], [6.432, 3.943, 21.489], [8.06, 5.471, 24.128], [8.056, 9.35, 25.582], [4.552, 10.496, 21.827], [6.31, 4.062, 23.644], [0.976, 7.289, 18.27], [2.81, 6.586, 23.838], [6.616, 1.772, 17.572], [4.56, 5.472, 24.128], [1.059, 0.223, 24.114], [8.063, 6.911, 25.648], [8.449, 8.105, 21.013], [9.809, 1.343, 23.828], [3.032, 7.536, 16.171], [4.547, 7.996, 21.727], [2.87, 7.819, 19.916], [2.814, 5.31, 20.1], [4.558, 9.351, 25.586], [4.56, 6.91, 25.651], [8.004, 2.826, 20.697], [6.307, 9.314, 23.633], [4.558, 4.097, 25.597], [9.81, 6.589, 23.826], [4.558, 1.655, 25.643], [9.81, 9.317, 23.631], [6.311, 8.061, 25.219], [2.796, 9.131, 21.53], [8.097, 5.095, 22.059], [2.81, 9.312, 23.632], [1.15, 6.51, 20.19], [4.566, 5.928, 16.251], [9.737, 5.707, 20.118], [6.392, 0.384, 19.919], [1.059, 5.471, 24.127], [9.81, 8.059, 25.213], [1.061, 4.097, 25.599], [1.059, 1.655, 25.645], [6.258, 7.825, 19.949], [2.81, 8.06, 25.219], [2.809, 1.338, 23.827], [5.996, 4.578, 16.521], [4.322, 1.124, 19.94], [9.81, 2.805, 25.226], [6.31, 2.804, 25.224], [2.282, 7.394, 13.198], [8.526, 10.078, 15.874], [8.058, 4.097, 25.601], [0.291, 3.5, 14.84], [2.808, 4.062, 23.643], [7.969, 10.392, 22.076], [1.051, 5.254, 21.942], [4.558, 0.222, 24.112], [1.055, 6.91, 25.648], [6.309, 1.338, 23.83], [4.626, 6.557, 20.23], [2.882, 3.872, 21.487], [8.059, 1.655, 25.647], [1.072, 1.442, 20.391], [0.059, 3.232, 19.684], [2.761, 2.515, 20.001], [9.732, 0.516, 20.151], [1.058, 9.35, 25.585], [9.825, 4.079, 21.455], [8.06, 0.225, 24.113], [2.606, 0.04, 20.103], [1.015, 2.74, 21.894], [6.301, 9.306, 21.379], [2.81, 2.804, 25.222], [2.73, 1.821, 15.109], [6.385, 5.271, 19.962], [3.914, 10.134, 15.829], [8.526, 9.299, 11.735], [10.486, 9.937, 11.959], [4.362, 6.633, 18.142], [8.401, 10.424, 13.669], [7.455, 3.299, 16.406], [1.43, 9.456, 14.569], [8.073, 1.347, 19.154], [4.876, 2.705, 21.178], [3.805, 5.89, 12.83], [1.058, 0.047, 22.023], [2.228, 3.585, 14.584], [4.015, 1.462, 17.879], [4.038, 10.103, 12.716], [10.088, 6.705, 16.954], [0.871, 8.096, 21.386], [3.296, 8.692, 14.52], [0.951, 2.13, 17.665], [8.508, 4.689, 15.4], [7.923, 6.636, 19.754], [9.623, 8.355, 15.651], [8.272, 1.789, 15.205], [2.918, 8.376, 17.954], [3.146, 4.736, 15.861], [6.683, 9.58, 16.04], [5.294, 4.552, 13.351], [5.416, 0.111, 17.12], [0.143, 6.149, 14.99], [8.851, 2.958, 17.873], [0.358, 7.947, 13.886], [4.544, 9.523, 18.559], [2.361, 0.947, 16.783], [1.627, 9.861, 17.614], [8.727, 0.11, 17.698]]}, "structure_after_r2SCAN": {"cell_angstrom": [10.5, 10.5, 31.0], "elements": "O O Si O Si O O O O O Si Si O O O O O O O Si O O Si O O O O O Si O O O O Si O Si O Si O O Si O O O Si O O O Si O Si Si Si Si Si O O O O O O O O O Si Si Si Si O Si O Si Hf O O O Hf Hf O O O O O O Hf Hf O O O O O O O O O O O O O O O Hf Hf O O Hf Hf O O Hf Hf O O O Hf O O Hf Hf Hf O Hf O O O O O Hf O O Hf Hf O Hf O O O O Hf Hf O O Hf Hf O O O Sn O O O Sn O Sn O Sn O Sn O O Sn O Sn O O Sn O O Sn O O O Sn O O Sn O Sn O O", "tags": "000100110111100000111011001101010000010101100100101111111100111110000000112212212121222121111221222222112111122221221122112121122211211112121112111111111111111111111111111111111111", "positions_angstrom": [[3.497, 2.172, 6.446], [4.709, 10.22, 8.774], [0.591, 2.062, 8.808], [7.644, 2.698, 9.559], [2.102, 1.363, 6.457], [1.678, 7.81, 5.349], [0.64, 1.78, 10.418], [0.308, 4.862, 17.231], [9.574, 1.588, 8.465], [8.508, 0.495, 10.702], [6.951, 4.1, 9.979], [9.081, 5.874, 11.691], [5.716, 3.602, 10.924], [1.025, 2.388, 5.791], [9.637, 4.157, 6.54], [4.038, 8.484, 6.001], [7.383, 0.137, 8.416], [5.687, 0.768, 6.606], [4.163, 6.068, 10.816], [5.625, 3.221, 12.498], [10.083, 6.152, 10.466], [10.448, 8.305, 9.082], [4.634, 1.013, 9.725], [7.788, 5.135, 10.982], [1.365, 6.654, 7.729], [8.922, 6.267, 8.16], [8.168, 7.959, 10.183], [2.32, 7.811, 9.997], [2.509, 8.99, 6.107], [4.716, 7.112, 14.135], [2.26, 10.498, 5.581], [3.286, 1.131, 10.586], [4.19, 7.248, 8.377], [8.236, 1.189, 9.284], [9.948, 6.637, 5.814], [6.011, 10.142, 7.748], [7.526, 5.428, 6.12], [3.889, 7.4, 9.964], [5.747, 3.474, 6.521], [2.414, 4.53, 12.771], [4.978, 2.168, 7.061], [9.229, 7.41, 12.578], [9.611, 4.865, 12.811], [4.911, 2.234, 8.704], [9.001, 5.64, 6.668], [7.01, 2.43, 12.961], [5.216, 6.1, 6.481], [1.629, 1.094, 8.005], [0.328, 1.024, 11.841], [0.963, 3.523, 8.168], [8.33, 1.584, 13.437], [9.351, 7.182, 9.406], [10.544, 3.417, 17.826], [3.322, 1.091, 12.219], [9.929, 4.771, 14.39], [4.335, 2.23, 12.742], [4.689, 5.275, 21.684], [1.778, 1.21, 12.628], [6.573, 4.87, 8.574], [2.074, 9.091, 7.659], [6.632, 9.039, 12.364], [5.706, 0.564, 10.896], [9.715, 1.924, 12.66], [4.71, 8.558, 10.713], [5.363, 9.649, 11.663], [6.244, 4.941, 6.967], [4.938, 7.596, 7.009], [1.471, 7.997, 8.655], [6.199, 8.6, 7.281], [1.042, 6.544, 6.13], [1.518, 5.007, 5.846], [0.704, 3.779, 6.566], [9.817, 9.573, 21.294], [8.432, 6.948, 17.622], [6.386, 6.669, 23.57], [9.886, 4.146, 23.38], [6.504, 4.032, 21.238], [8.135, 5.554, 23.862], [8.131, 9.433, 25.316], [4.631, 10.58, 21.573], [6.385, 4.145, 23.379], [1.034, 7.35, 18.041], [2.885, 6.668, 23.572], [6.684, 1.832, 17.367], [4.634, 5.555, 23.862], [1.134, 0.306, 23.848], [8.138, 6.994, 25.382], [8.528, 8.19, 20.757], [9.884, 1.426, 23.562], [3.063, 7.561, 15.974], [4.623, 8.088, 21.467], [2.93, 7.881, 19.687], [2.883, 5.387, 19.842], [4.632, 9.434, 25.32], [4.635, 6.993, 25.386], [8.075, 2.909, 20.456], [6.382, 9.397, 23.367], [4.633, 4.18, 25.332], [9.885, 6.671, 23.56], [4.633, 1.738, 25.377], [9.885, 9.4, 23.365], [6.386, 8.143, 24.953], [2.866, 9.216, 21.273], [8.166, 5.199, 21.788], [2.885, 9.395, 23.366], [1.217, 6.587, 19.952], [4.655, 5.978, 16.051], [9.804, 5.779, 19.863], [6.466, 0.45, 19.661], [1.134, 5.554, 23.861], [9.885, 8.142, 24.948], [1.136, 4.18, 25.333], [1.134, 1.738, 25.379], [6.353, 7.887, 19.71], [2.885, 8.143, 24.953], [2.884, 1.421, 23.561], [6.08, 4.633, 16.36], [4.397, 1.22, 19.738], [9.885, 2.887, 24.96], [6.384, 2.887, 24.959], [2.32, 7.429, 13.04], [8.566, 10.081, 15.716], [8.133, 4.18, 25.335], [0.344, 3.505, 14.726], [2.883, 4.144, 23.377], [8.045, 10.476, 21.808], [1.122, 5.335, 21.683], [4.633, 0.305, 23.847], [1.13, 6.993, 25.383], [6.384, 1.421, 23.564], [4.706, 6.638, 19.986], [2.948, 3.966, 21.231], [8.134, 1.738, 25.381], [1.158, 1.531, 20.146], [0.156, 3.329, 19.461], [2.846, 2.608, 19.757], [9.815, 0.619, 19.912], [1.133, 9.433, 25.319], [9.893, 4.156, 21.206], [8.134, 0.308, 23.847], [2.685, 0.131, 19.858], [1.097, 2.82, 21.656], [6.39, 9.379, 21.119], [2.884, 2.887, 24.957], [2.839, 1.877, 14.965], [6.459, 5.336, 19.692], [3.992, 10.168, 15.664], [8.506, 9.271, 11.689], [10.495, 9.883, 11.963], [4.453, 6.703, 17.911], [8.372, 10.441, 13.554], [7.528, 3.35, 16.231], [1.501, 9.5, 14.433], [8.151, 1.416, 18.937], [4.95, 2.797, 20.95], [3.817, 5.902, 12.737], [1.133, 0.128, 21.762], [2.271, 3.627, 14.466], [4.096, 1.518, 17.674], [4.064, 10.113, 12.688], [10.16, 6.735, 16.735], [0.94, 8.184, 21.133], [3.353, 8.735, 14.358], [1.022, 2.166, 17.478], [8.595, 4.758, 15.279], [8.002, 6.7, 19.521], [9.698, 8.394, 15.448], [8.336, 1.813, 15.084], [2.98, 8.429, 17.735], [3.216, 4.797, 15.692], [6.733, 9.582, 15.906], [5.29, 4.566, 13.321], [5.487, 0.149, 16.967], [0.245, 6.18, 14.797], [8.931, 3.03, 17.684], [0.425, 8.021, 13.702], [4.605, 9.55, 18.37], [2.441, 0.977, 16.611], [1.678, 9.907, 17.423], [8.8, 0.153, 17.517]]}, "run_times": ["melt and quench of 2 cells with the learned potential PET-MAD, 64 runs (180 atoms): 2,368 to 6,278 s each on 4 vCPUs (AMD EPYC, Intel Xeon).", "r²SCAN relaxation, 126 runs (180 atoms): 95 to 953 s each on 16 vCPUs (AMD EPYC, Intel Xeon).", "HSE06 single point, 4 runs (180 atoms): 495 to 912 s each on 16 vCPUs (AMD EPYC, Intel Xeon)."]}